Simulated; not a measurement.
{"formula": "Sc2MnRh5B2", "space_group": "P4/mbm", "property": "surface energy and work function", "of": {"face": "(1 0 0)", "terminations": ["MnRh, with Rh at 0.66 Å beneath it as cut", "Rh, with B at 0.50 Å beneath it as cut"]}, "method": {"name": "r²SCAN on a slab", "program": "dft", "known_error": "In our r²SCAN tests on four faces of Fe and Ni, work functions were 0.25 to 1.0 eV too low, and Fe's mean surface energy matched measurement; other magnets' are untested."}, "notes": ["The slab was started in the crystal's magnetic order, and no other was tried at the face.", "The surface stress is rough: in our test on one face of a metal, it went from 0.8 to 1.9 N/m with the mesh and the thickness.", "The moments are sizes, for each element's outermost atoms, however deep those lie. Each is within a sphere whose radius is about 0.4 of its atom's shortest bond, so a change in that bond at the face changes the value by that alone.", "The cut breaks 21.1 Sc–Rh (2.77 to 2.93 Å), 14.1 Mn–Rh (2.63 Å), 14.1 Rh–Rh (2.70 to 3.03 Å), 7.0 Rh–B (2.24 Å) and 7.0 Sc–B (2.84 Å) bonds per nm², for the two new faces together.", "The slab's two sides differ, so its energy and stress are their means, and any pair of numbers is in the order of the terminations.", "The slab is bare and stoichiometric. A learned potential (PET-OMat) chose its cut and starting positions, from which r²SCAN relaxed it, with its middle held. A reconstruction may have been missed, and no other thickness was tried.", "The remaining notes are on the crystal's structure and ground state.", "r²SCAN can give a metal moments that are too large, or that the real one lacks, and can choose the wrong order."], "caution": "The crystal's structure or ground state is in some doubt; see the notes after the results.", "values": {"mean_surface_energy_J_per_m2": 2.27, "work_function_eV": [3.67, 4.31], "mean_tensile_surface_stress_averaged_over_directions_N_per_m": 1.8, "outer_atoms_move_out_from_slab_middle_A": [{"Mn": -0.02, "Rh": -0.07}, {"Rh": -0.27}], "moment_within_spheres_of_topmost_atoms_μB": [{"Mn": 4.2}, {"Mn": 3.99}], "their_moment_within_spheres_in_the_crystal_μB": [{"Mn": 3.89}, {"Mn": 3.89}]}, "structure": {"cell": {"a": 9.33, "c": 3.046}, "sites": [["Sc", "4g", 0.1757, 0.6757, 0], ["Mn", "2a", 0, 0, 0], ["Rh", "2c", 0, 0.5, 0.5], ["Rh", "8j", 0.0707, 0.2189, 0.5], ["B", "4g", 0.3752, 0.8752, 0]], "relaxed_in": "r²SCAN", "starting_structure": "a measured one from the Crystallography Open Database", "slab": {"atoms": 40, "thickness_A": 18.7, "surface_cell": {"a": 3.05, "b": 9.33, "gamma": 90.0}}}, "ground_state": {"method": "r²SCAN", "program": "dft", "energy_above_hull_meV_per_atom": 0, "magnetic_order": "ferromagnetic", "kind_of_order_is_decided_in_this_method": false}, "notes_on_the_results": {"notes": ["Another cut of this face gives 2.31 J/m², as the mean of its two sides.", "The remaining notes are on the crystal's structure and ground state.", "The magnetic order is undecided, since the lowest states are too close to rank with confidence."]}, "run_times": {"this_property": ["The learned potential PET-OMat, first guess at the structure, which DFT may not use (20 atoms): 10 s on 4 vCPUs (AMD EPYC).", "The learned potential PET-OMat, screening and relaxations of candidate slabs, 5 runs: from 31 s (at most 96 atoms, 1 face) to 1.7 min (at most 96 atoms, 7 faces) on 16 vCPUs, summing to 5.0 min.", "r²SCAN relaxation in a fixed cell, 6 runs (spin-polarised, cell with vacuum): from 98 s (40 atoms, 36 k-points, 4 steps) to 8.9 min (60 atoms, 24 k-points, 5 steps) on 16 vCPUs (AMD EPYC), summing to 26 min.", "r²SCAN single point, 9 runs (spin-polarised): from 45 s (20 atoms, 900 k-points) to 7.4 min (60 atoms, 54 k-points, cell with vacuum) on 16 vCPUs (AMD EPYC), summing to 29 min.", "Together these used 16 vCPU-hours.", "These runs were for 6 cuts of its faces together."]}}